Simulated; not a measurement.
{"formula": "Na2HoPuTe4", "space_group": "P2/m", "property": "effective masses", "method": {"name": "r²SCAN+rVV10 without spin–orbit coupling or phonons, as the bare bands' conductivity masses, averaged over each edge's carriers at 300 K", "program": "Our DFT code and BoltzTraP2 26.3.1", "known_error": "We have no test on magnets or on bands as narrow as its electrons', whose masses depend strongly on the functional, and whose real carriers often hop as small polarons."}, "notes": ["A carrier's mass is the harmonic mean over directions.", "The distance to the next band is the least at one k-point, among the states within 0.1 eV of the edge.", "Real 4f levels, which are left out, can lie within the gap, and then take the place of a band edge.", "The moments are held in their order, which a real crystal may have lost at 300 K. Another order, even of nearly the same energy, can halve or double a heavy mass.", "In reality an actinide's 5f bands are much changed by spin–orbit coupling and by correlation, which are left out, so the figures for any edge that is made of them are only a rough guide.", "The remaining notes are on the crystal's structure and ground state.", "Ho is calculated as trivalent, with its 4f electrons held in the core, so their moment and levels are left out. Its PAW file is pslibrary's, regenerated with an added f projector that was set by agreement with VASP.", "A partly filled 5f shell has several states in r²SCAN, and a calculation can end in one that is up to 0.1 eV per atom above the lowest, with another gap and another ranking of the magnetic orders.", "Spin–orbit coupling, which is left out, splits the 5f bands of plutonium, and may change the band gap markedly.", "With moments on an open 5f shell, the gap in r²SCAN+rVV10 was typically one to two thirds of HSE06's in our tests, both without spin–orbit coupling, which may narrow them.", "r²SCAN+rVV10 can choose the wrong magnetic order, or give one to a crystal that really has none."], "caution": "Some of these results are doubtful; see the notes after them.", "structure": {"cell": {"a": 7.725, "b": 4.429, "c": 7.812, "beta": 109.07}, "sites": [["Na", "1a", 0, 0, 0], ["Na", "1e", 0.5, 0.5, 0], ["Ho", "1f", 0, 0.5, 0.5], ["Pu", "1g", 0.5, 0, 0.5], ["Te", "2m", 0.2387, 0, 0.7354], ["Te", "2n", 0.2474, 0.5, 0.262]], "relaxed_in": "r²SCAN+rVV10", "starting_structure": "a calculated one from the Alexandria database"}, "values": {"electron_mass_mₑ": 9.2, "electron_masses_by_direction_mₑ": {"along b": 5.1, "at 7° from a": 13, "at 7° from the normal to the ab plane": 19}, "electron_density_of_states_mass_mₑ": 12, "effective_density_of_conduction_states_at_300_K_per_cm3": 1e+21, "distance_to_the_next_conduction_band_of_its_spin_eV": 0.01, "hole_mass_mₑ": 0.57, "hole_masses_by_direction_mₑ": {"along a": 0.28, "along b": 0.84, "normal to the ab plane": 2.5}, "hole_density_of_states_mass_mₑ": 0.71, "effective_density_of_valence_states_at_300_K_per_cm3": 1.5e+19, "distance_to_the_next_valence_band_of_its_spin_eV": 0.13}, "ground_state": {"method": "r²SCAN+rVV10", "program": "our DFT code", "energy_above_hull_meV_per_atom": 1, "magnetic_order_without_4f_moments": "antiferromagnetic"}, "notes_on_the_results": {"notes": ["HSE06 puts a band edge in another valley, so the masses may differ from these.", "The gap of these bands, 0.71 eV, is well under HSE06's, 1.76, so a light band's mass is probably too light.", "The magnetic cell is twice as large as the crystal's primitive cell. That folds the bands, so the next band can be the same one, brought from another wavevector.", "The remaining notes are on the crystal's structure and ground state.", "The ground state's moments on plutonium are the spins alone, without the orbital moments that spin–orbit coupling brings. The real moments on plutonium, and their order, may be quite different, or they may vanish."]}, "run_times": {"this_property": ["Our DFT code, r²SCAN+rVV10 single point with band energies, 7 runs (16 atoms, 72 k-points, spin-polarised): from 56 s (bands at 1 k-point) to 10 min (bands at 320 k-points) on 16 vCPUs, summing to 27 min.", "BoltzTraP2, band interpolation and Boltzmann transport (16 atoms, 12 bands, 721 irreducible k-points): 19 s on 4 vCPUs (AMD EPYC).", "Together these used 7.3 vCPU-hours."]}}